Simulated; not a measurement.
{"material": "amorphous SiO₂/largely crystalline HfO₂ with an oxide layer of 75% Ta and 25% Ga", "family": "dipole layers between amorphous silica and largely crystalline hafnia", "design": {"dopant": "Ga", "codopant": "Ta", "share": 75}, "added_cations_1e14_per_cm2": {"Ga": 1.81, "Ta": 5.44}, "method": "Learned potentials made this structure. NEP89 quenched the two films, and PET-MAD relaxed them, and then, with every mass set to 25 u, melted the middle of the stack at 5000 K, held it at 3200 K for 4.5 ps, cooled it to 1400 K in 9 ps and then to 100 K, and relaxed it. r²SCAN at 500 eV (PAW, Γ point, dipole correction) then relaxed it for up to 12 steps, towards 0.12 eV/Å. Atoms tagged 0 stayed where the potentials put them, and those tagged 2 moved as one body. The undoped stacks' and crystalline oxides' values were calculated beforehand in the DFT code, with the same PAW files. A threshold shift is the vacuum step of a blank, which is the same stack with a layer of HfO₂, less this stack's.", "check_against_measurements": "This method missed its check: for six elements, differences between mean shifts were 0.32 V off, where 0.25 was allowed and predicting no change gives 0.44. That supports a large change's direction, and not its size. The other quantities are unchecked. No measured shift was compared for Ga.", "limits": "There is no silicon channel, gate metal or fixed charge, and the layer was put at the interface by hand. The potentials have no explicit long-range electrostatics. PET-MAD's energies favour large dipoles more than r²SCAN's do, so it probably exaggerates differences between layers. The slab's free faces can set its gap. The melt's height is fixed by an assumed volume for each oxide, which the added thickness mostly repeats.", "note": "This is one small glass. Its step scatters from glass to glass by 0.6 to 1.2 V, depending on the layer, so only the mean of many is a prediction. A state's shares are as the DFT code divides it among the atoms, and another division would give other shares.", "zero_of_the_shifts": "The blank only adds HfO₂ to HfO₂, which should shift nothing, yet its vacuum step lies 0.26 ± 0.05 V from that of the stack with no layer, for an unknown cause. So the zero of these shifts is unsure by about that much, and those from the blank were mostly more negative than the measured ones. This layer's mean shift is negative from the blank and positive from the stack with no layer, so the calculation doesn't show which way it moves a threshold.", "threshold_shift_of_all_cells_V": {"mean": -0.124, "standard_error": 0.075, "cells": 127, "mean_from_the_stack_with_no_layer": 0.145}, "r2SCAN": {"vacuum_step_hafnia_less_silica_eV": -3.247, "slab_gap_eV": 2.386, "highest_filled_state_shares": {"O": 0.96, "Si": 0.04, "Hf": 0.0, "Ga": 0.0, "Ta": 0.0}, "lowest_empty_state_shares": {"O": 0.37, "Si": 0.0, "Hf": 0.05, "Ga": 0.0, "Ta": 0.57}, "threshold_shift_V": 1.654, "largest_force_left_eV_per_angstrom": 0.079, "dopants": {"Ga": {"effective_coordination_number": 3.98, "oxygen_bond_angstrom": 1.833, "share_of_its_oxygens_on_Si": 0.25, "share_of_its_oxygens_on_Hf": 0.38}, "Ta": {"effective_coordination_number": 4.69, "oxygen_bond_angstrom": 1.917, "share_of_its_oxygens_on_Si": 0.17, "share_of_its_oxygens_on_Hf": 0.5}}, "Si_O_Si_bridges": 45, "oxygens_on_one_Si": 6, "O_O_bonds": 0}, "structure_from_the_learned_potentials": {"cell_angstrom": [10.5, 10.5, 29.0], "elements": "O O O Si O Si O Si O O O Si Si O Si O Si O O Si O O O Si Si O O O Si Si O Si O Si O Si O Si O Si O O Si O Si O O O O Si O O O O O O O O O O Si O Si O Si O O O O O Si O O O O O Hf O Hf Hf Hf Hf O O O O Hf O O Hf O O Hf O O Hf O O Hf O O O Hf O O O O Hf O Hf Hf O O O Hf O Hf O Hf O Hf O O Hf O O O O O O O O O O Hf Hf O Hf O Hf O O Hf O O Ga Ta O O O O O O O O O Ta O O Ta Ta O Ta O Ga O O O O Ta", "tags": "00010110010111000001011011011100011010101001101101001010110000110101000111112111221121212222221222112111212122122211121211122221211211212212211211111111111111111111111111", "positions_angstrom": [[5.747, 2.725, 7.386], [1.735, 3.892, 5.418], [0.318, 4.396, 7.564], [6.338, 2.999, 8.836], [6.294, 5.914, 7.246], [5.222, 3.882, 11.313], [1.368, 4.35, 12.617], [0.259, 4.372, 5.937], [9.318, 0.576, 5.156], [8.381, 6.662, 11.74], [5.131, 6.697, 5.15], [8.614, 0.786, 13.127], [0.28, 4.326, 9.194], [1.6, 2.119, 11.269], [8.843, 1.992, 5.816], [10.344, 5.91, 5.534], [7.461, 5.685, 8.348], [9.013, 8.357, 5.796], [1.593, 8.544, 7.52], [4.785, 8.94, 11.225], [6.5, 4.325, 5.195], [4.193, 8.318, 9.886], [9.682, 1.74, 12.284], [5.953, 2.95, 5.797], [0.592, 9.355, 10.377], [6.684, 6.436, 14.516], [3.918, 0.04, 8.383], [9.928, 5.531, 9.88], [9.815, 6.763, 10.949], [3.279, 8.872, 8.58], [9.634, 3.344, 5.326], [9.035, 6.769, 5.998], [1.346, 0.962, 8.188], [2.134, 3.666, 11.355], [5.877, 2.514, 11.9], [6.416, 5.857, 5.617], [10.005, 8.173, 10.143], [2.049, 9.017, 6.037], [6.831, 1.675, 9.647], [10.226, 0.905, 8.219], [6.997, 6.515, 9.639], [4.352, 7.884, 7.489], [3.193, 3.701, 6.146], [1.75, 4.365, 9.925], [6.818, 6.584, 11.238], [0.735, 9.336, 5.18], [2.021, 9.266, 9.745], [6.028, 5.229, 11.762], [9.304, 1.963, 7.385], [6.35, 1.146, 11.132], [8.743, 6.346, 7.571], [9.842, 10.011, 7.492], [3.985, 8.201, 18.282], [4.4, 3.028, 5.233], [7.939, 1.571, 14.385], [3.531, 5.275, 6.627], [5.195, 3.746, 9.703], [3.672, 3.89, 11.744], [7.236, 1.981, 5.481], [2.794, 10.474, 6.145], [9.833, 9.723, 5.892], [7.792, 6.409, 5.042], [0.045, 1.793, 10.937], [7.529, 0.46, 11.981], [3.943, 6.858, 6.253], [10.131, 2.895, 9.772], [7.516, 4.09, 8.665], [5.871, 7.49, 16.592], [2.828, 7.73, 5.44], [3.059, 2.506, 7.268], [2.815, 0.906, 7.498], [5.275, 10.471, 10.987], [2.351, 0.412, 19.878], [4.15, 5.297, 18.682], [9.131, 2.86, 16.539], [0.997, 5.461, 15.229], [0.496, 5.614, 23.527], [2.117, 5.55, 20.184], [9.025, 3.807, 18.366], [0.596, 1.439, 19.743], [2.247, 8.279, 22.422], [7.494, 5.615, 23.527], [5.949, 2.583, 16.261], [10.428, 7.853, 18.086], [7.496, 6.867, 21.943], [5.785, 7.697, 20.146], [9.245, 8.278, 22.425], [5.786, 2.452, 20.341], [7.493, 4.143, 22.139], [5.742, 3.028, 22.429], [0.494, 9.394, 22.139], [9.243, 4.467, 23.954], [7.496, 0.363, 23.533], [7.493, 1.617, 21.951], [5.978, 7.895, 11.708], [0.495, 0.362, 23.533], [5.75, 9.716, 23.955], [2.245, 4.465, 23.957], [2.305, 4.233, 18.714], [2.291, 2.88, 20.301], [7.498, 9.396, 22.136], [9.402, 0.349, 20.072], [7.609, 6.65, 19.83], [4.623, 0.06, 18.848], [5.74, 1.659, 23.906], [1.243, 5.796, 17.799], [2.243, 6.907, 23.895], [0.506, 6.79, 19.752], [5.745, 6.91, 23.897], [3.994, 5.615, 23.525], [5.596, 4.064, 17.764], [3.991, 4.142, 22.137], [9.243, 9.714, 23.958], [9.246, 1.657, 23.906], [2.605, 9.75, 18.114], [9.258, 8.019, 20.31], [5.861, 9.106, 18.04], [2.242, 1.655, 23.908], [9.27, 9.483, 18.564], [5.742, 4.469, 23.951], [3.985, 1.636, 19.842], [6.788, 4.979, 19.183], [7.772, 5.066, 16.9], [2.243, 3.025, 22.432], [0.494, 6.866, 21.942], [3.995, 6.868, 21.942], [2.247, 9.713, 23.952], [9.205, 9.954, 13.795], [9.247, 6.908, 23.899], [0.611, 10.448, 18.273], [2.148, 8.101, 20.171], [0.495, 1.615, 21.95], [9.389, 5.539, 19.433], [4.767, 5.11, 16.165], [9.243, 3.027, 22.431], [3.832, 6.912, 19.809], [3.992, 1.616, 21.95], [5.748, 8.279, 22.423], [0.515, 3.112, 18.469], [3.997, 0.362, 23.533], [3.999, 9.395, 22.139], [9.108, 2.824, 20.212], [7.558, 1.375, 19.936], [0.495, 4.142, 22.14], [1.71, 10.428, 14.305], [0.385, 9.383, 13.608], [4.867, 6.57, 15.036], [0.993, 7.769, 14.345], [3.424, 6.122, 13.767], [3.744, 9.105, 12.499], [3.306, 0.231, 16.529], [8.753, 0.126, 16.987], [7.381, 2.485, 18.248], [9.336, 7.37, 15.794], [0.509, 6.723, 12.046], [7.744, 7.775, 18.047], [3.445, 9.855, 14.214], [0.694, 9.798, 11.884], [3.902, 2.873, 18.185], [0.706, 7.103, 16.398], [1.541, 6.013, 13.542], [10.199, 0.443, 9.904], [7.64, 6.747, 16.221], [4.602, 0.777, 14.277], [4.844, 1.119, 16.092], [7.246, 10.033, 19.211], [6.239, 10.488, 16.608], [4.09, 8.305, 15.1], [1.931, 8.4, 16.676], [7.822, 1.58, 16.276]]}, "structure_after_r2SCAN": {"cell_angstrom": [10.5, 10.5, 29.0], "elements": "O O O Si O Si O Si O O O Si Si O Si O Si O O Si O O O Si Si O O O Si Si O Si O Si O Si O Si O Si O O Si O Si O O O O Si O O O O O O O O O O Si O Si O Si O O O O O Si O O O O O Hf O Hf Hf Hf Hf O O O O Hf O O Hf O O Hf O O Hf O O Hf O O O Hf O O O O Hf O Hf Hf O O O Hf O Hf O Hf O Hf O O Hf O O O O O O O O O O Hf Hf O Hf O Hf O O Hf O O Ga Ta O O O O O O O O O Ta O O Ta Ta O Ta O Ga O O O O Ta", "tags": "00010110010111000001011011011100011010101001101101001010110000110101000111112111221121212222221222112111212122122211121211122221211211212212211211111111111111111111111111", "positions_angstrom": [[5.747, 2.725, 7.386], [1.735, 3.892, 5.418], [0.318, 4.396, 7.564], [6.35, 2.998, 8.824], [6.294, 5.914, 7.246], [5.251, 3.868, 11.301], [1.454, 4.427, 12.648], [0.259, 4.372, 5.937], [9.318, 0.576, 5.156], [8.382, 6.692, 11.738], [5.131, 6.697, 5.15], [8.653, 0.889, 13.106], [0.294, 4.352, 9.19], [1.628, 2.161, 11.274], [8.843, 1.992, 5.816], [10.344, 5.91, 5.534], [7.461, 5.685, 8.348], [9.013, 8.357, 5.796], [1.593, 8.544, 7.52], [4.817, 8.959, 11.174], [6.5, 4.325, 5.195], [4.182, 8.307, 9.877], [9.72, 1.817, 12.261], [5.953, 2.95, 5.797], [0.581, 9.378, 10.346], [6.76, 6.706, 14.411], [3.918, 0.04, 8.383], [9.92, 5.537, 9.891], [9.81, 6.786, 10.936], [3.28, 8.873, 8.561], [9.634, 3.344, 5.326], [9.035, 6.769, 5.998], [1.346, 0.962, 8.188], [2.163, 3.711, 11.362], [5.913, 2.497, 11.873], [6.416, 5.857, 5.617], [9.991, 8.196, 10.133], [2.049, 9.017, 6.037], [6.894, 1.687, 9.62], [10.226, 0.905, 8.219], [6.997, 6.519, 9.638], [4.352, 7.884, 7.489], [3.193, 3.701, 6.146], [1.757, 4.41, 9.94], [6.824, 6.579, 11.235], [0.735, 9.336, 5.18], [2.016, 9.266, 9.743], [6.066, 5.209, 11.76], [9.304, 1.963, 7.385], [6.419, 1.149, 11.092], [8.743, 6.346, 7.571], [9.842, 10.011, 7.492], [4.051, 8.509, 18.174], [4.4, 3.028, 5.233], [7.964, 1.764, 14.299], [3.531, 5.275, 6.627], [5.2, 3.726, 9.697], [3.708, 3.89, 11.746], [7.236, 1.981, 5.481], [2.794, 10.474, 6.145], [9.833, 9.723, 5.892], [7.792, 6.409, 5.042], [0.082, 1.82, 10.913], [7.586, 0.482, 11.975], [3.943, 6.858, 6.253], [10.159, 2.916, 9.759], [7.516, 4.09, 8.665], [5.952, 7.856, 16.442], [2.828, 7.73, 5.44], [3.059, 2.506, 7.268], [2.815, 0.906, 7.498], [5.386, 10.446, 10.896], [2.398, 0.73, 19.761], [4.174, 5.616, 18.571], [9.148, 3.21, 16.403], [1.129, 5.671, 15.216], [0.547, 5.9, 23.421], [2.164, 5.855, 20.087], [9.1, 4.116, 18.246], [0.635, 1.735, 19.63], [2.298, 8.564, 22.317], [7.546, 5.901, 23.421], [5.982, 2.907, 16.153], [10.461, 8.148, 17.984], [7.548, 7.153, 21.838], [5.823, 8.025, 20.069], [9.296, 8.564, 22.32], [5.836, 2.752, 20.243], [7.545, 4.429, 22.034], [5.794, 3.313, 22.324], [0.546, 9.679, 22.034], [9.295, 4.753, 23.849], [7.548, 0.648, 23.427], [7.544, 1.902, 21.846], [5.947, 7.872, 11.72], [0.546, 0.648, 23.428], [5.801, 10.001, 23.849], [2.296, 4.751, 23.851], [2.353, 4.537, 18.623], [2.339, 3.184, 20.202], [7.549, 9.682, 22.03], [9.444, 0.658, 19.97], [7.645, 6.971, 19.722], [4.668, 0.366, 18.757], [5.791, 1.945, 23.8], [1.252, 6.077, 17.736], [2.295, 7.193, 23.789], [0.543, 7.09, 19.638], [5.796, 7.196, 23.791], [4.045, 5.9, 23.42], [5.644, 4.411, 17.664], [4.043, 4.427, 22.031], [9.294, 10.0, 23.852], [9.298, 1.943, 23.8], [2.653, 10.054, 18.014], [9.313, 8.325, 20.213], [5.914, 9.442, 17.918], [2.294, 1.941, 23.802], [9.314, 9.789, 18.461], [5.794, 4.755, 23.846], [4.038, 1.947, 19.727], [6.757, 5.329, 19.131], [7.752, 5.38, 16.856], [2.294, 3.31, 22.326], [0.546, 7.152, 21.836], [4.047, 7.153, 21.836], [2.299, 9.998, 23.847], [9.249, 10.1, 13.847], [9.299, 7.194, 23.793], [0.651, 10.743, 18.175], [2.194, 8.407, 20.059], [0.546, 1.9, 21.844], [9.411, 5.846, 19.33], [4.812, 5.469, 16.077], [9.294, 3.313, 22.325], [3.883, 7.229, 19.696], [4.043, 1.902, 21.844], [5.799, 8.564, 22.317], [0.565, 3.395, 18.354], [4.048, 0.648, 23.427], [4.051, 9.68, 22.033], [9.171, 3.127, 20.104], [7.612, 1.699, 19.825], [0.546, 4.428, 22.034], [1.733, 10.636, 14.209], [0.419, 9.526, 13.576], [4.926, 6.867, 14.885], [1.073, 7.933, 14.287], [3.508, 6.337, 13.638], [3.771, 9.253, 12.426], [3.352, 0.537, 16.439], [8.78, 0.47, 16.915], [7.432, 2.833, 18.155], [9.395, 7.63, 15.711], [0.504, 6.776, 12.037], [7.784, 8.097, 17.958], [3.47, 10.094, 14.091], [0.668, 9.87, 11.843], [3.958, 3.194, 18.087], [0.76, 7.37, 16.301], [1.617, 6.13, 13.487], [10.202, 0.466, 9.895], [7.678, 7.048, 16.113], [4.619, 1.027, 14.144], [4.867, 1.442, 15.936], [7.286, 10.359, 19.107], [6.265, 10.837, 16.51], [4.094, 8.569, 15.027], [1.973, 8.672, 16.613], [7.844, 1.908, 16.173]]}, "run_times": ["melt and quench of 2 cells with the learned potential PET-MAD, 64 runs (170 atoms): 2,412 to 5,219 s each on 4 vCPUs (AMD EPYC, Intel Xeon).", "r²SCAN relaxation, 128 runs (170 atoms): 120 to 754 s each on 16 vCPUs (AMD EPYC, Intel Xeon).", "HSE06 single point, 4 runs (170 atoms): 473 to 785 s each on 16 vCPUs (AMD EPYC, Intel Xeon)."]}